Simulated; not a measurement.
{"material": "ScCu on Si(110)", "family": "metallic compounds on silicon and germanium", "design": {"semiconductor": "Si", "face": "(110)", "contact": "ScCu"}, "name": "ScCu on Si(110)", "semiconductor": "Si", "semiconductor_face": "(110)", "contact": "ScCu", "contact_structure": "relaxed from COD 1523972", "contact_space_group": "Pm-3m", "spin": "none, so any magnetic order is left out", "terminating_element": null, "segregated_element": null, "method": "Periodic cells of alternating semiconductor and contact, each with two interfaces and its own orientation of the contact, which takes the strain. The learned potential PET-MAD chose each cell's endings and arrangement. Our DFT code then relaxed all but the semiconductor's middle in r²SCAN (PAW, 480 eV). A barrier joins r²SCAN's Fermi level to the bulk's HSE06 band edges through the electrostatic potential in that middle, with spin–orbit coupling in the valence edge. It and the interface energy are means of the cell's two interfaces. The interface energy is against the bulk semiconductor and the strained contact, whose strain energy is the learned potential's, at the chemical potentials given, which are in the middle of any range that is left free, and against the pure element for any added atoms. That with no reservoir has each cell at the potentials that favour it least, of those that the two crystals allow. A relaxation has settled once its forces are under 0.12 eV/Å and the next step promises under 0.03 eV, or once they are under 0.35 eV/Å and two steps have gained under 0.03 eV.", "check_against_measurements": {"summary": "This method failed its comparison with measurements on such contacts. Against published barriers of 12 compound contacts on Si and Ge, half of them sputtered nitrides and most with one reading, it was 0.30 eV off (root mean square). The difference between two contacts was 0.36 eV off, which is worse than the 0.26 eV of predicting none, and had the right sign in only 7 of 18 pairs that differ by 0.2 eV or more. Three of the nitrides, including the worst miss, had an amorphous layer at the interface, which the calculation lacks, but it fails without them too. SiGe and interface energies are unchecked. So these values are this method's, and aren't known to be a real contact's.", "properties": {}}, "notes": ["every interface is clean and at 0 K; the search lets the outer 3 to 4 Å of each crystal mix, which for a reactive metal can take up most or all of the contact, as that may be only 11 Å thick", "the search is short and can miss the lowest arrangement, and the barriers have no image lowering or band bending", "the k-mesh is shifted to leave out the zone's centre, so states at a band's very edge aren't sampled; a negative barrier means that the Fermi level lies in the band, and its size is rough", "VASP supplied the band edges' small steps from the k-mesh to the true extrema, and the spin–orbit shift"], "caution": "Some of these results are doubtful; see the notes after them.", "electron_barrier_eV": 0.3, "hole_barrier_eV": 0.82, "hse06_band_gap_eV": 1.12, "interface_energy_J_per_m2": -0.88, "interface_energy_with_no_reservoir_J_per_m2": -0.63, "values_are": "means over the cells", "cells_without_a_result": 0, "barrier_standard_error_eV": 0.07, "barrier_standard_error_is": "from the 0.14 eV by which such a contact's cells usually scatter", "chemical_potentials_against_the_elements_eV": {"Si": 0.0, "Sc": -0.29, "Cu": -0.29}, "cells": [{"contact_face": "(110)", "contact_strains_percent": [-3.0, -3.0], "area_angstrom2": 41.8, "formula": "Cu16Sc21Si50", "electron_barrier_eV": 0.31, "hole_barrier_eV": 0.8, "interface_energy_J_per_m2": -1.08, "rough_electron_barriers_at_the_semiconductors_upper_and_lower_faces_from_the_field_in_its_middle_eV": [0.44, 0.19], "depth_of_the_deepest_atom_whose_bonding_differs_from_the_bulks_angstrom": 3.8, "k_mesh": [6, 4, 1], "largest_force_eV_per_angstrom": 0.08, "relaxation_settled": true, "thickest_mixed_layer_angstrom": 3.7, "contact_atoms": 37, "contact_atoms_over_3.6_angstrom_from_the_semiconductors": 15, "structure_from_the_learned_potential": {"lattice_angstrom": [[0.0, 5.44, 0.0], [-7.693, 0.0, 0.0], [-2.095, -3.366, 38.336]], "species": ["Cu", "Cu", "Sc", "Sc", "Sc", "Cu", "Cu", "Cu", "Si", "Sc", "Si", "Sc", "Si", "Sc", "Sc", "Si", "Sc", "Si", "Si", "Si", "Si", "Si", "Si", "Si", "Si", "Si", "Si", "Si", "Si", "Si", "Si", "Si", "Si", "Si", "Si", "Si", "Si", "Si", "Si", "Si", "Si", "Si", "Si", "Si", "Si", "Si", "Si", "Si", "Si", "Si", "Si", "Si", "Si", "Si", "Si", "Si", "Si", "Si", "Si", "Si", "Sc", "Sc", "Sc", "Si", "Sc", "Si", "Si", "Cu", "Cu", "Cu", "Sc", "Sc", "Sc", "Cu", "Cu", "Sc", "Sc", "Sc", "Cu", "Cu", "Cu", "Sc", "Sc", "Sc", "Cu", "Cu", "Cu"], "cartesian_positions_angstrom": [[-5.048, 0.565, -16.645], [-2.753, 2.181, -16.583], [-0.16, 1.375, -16.186], [-5.216, 3.17, -16.192], [-2.665, 4.933, -16.067], [-0.119, 4.057, -16.179], [-6.148, 5.424, -14.591], [-1.934, 3.094, -14.32], [-0.69, 5.277, -13.896], [-3.84, 1.349, -13.731], [-4.384, 4.074, -13.719], [-7.014, 2.765, -13.519], [-1.446, 1.553, -12.251], [-6.134, 5.406, -11.849], [-2.379, 4.193, -11.81], [-5.111, 2.685, -11.58], [-7.549, 2.824, -10.253], [-2.104, 1.408, -9.775], [-3.862, 5.246, -9.738], [-0.134, 5.458, -9.668], [-5.592, 1.312, -9.513], [-1.909, 2.707, -7.737], [-0.001, 4.127, -7.69], [-5.743, 2.749, -7.66], [-3.806, 4.096, -7.694], [-5.773, 1.364, -5.76], [-1.906, 1.369, -5.781], [-3.84, 0.013, -5.766], [-0.003, 0.014, -5.758], [-3.846, 4.08, -3.846], [0.0, 4.08, -3.846], [-1.923, 2.72, -3.846], [-5.77, 2.72, -3.846], [-1.923, 1.36, -1.923], [-5.77, 1.36, -1.923], [0.0, 0.0, -1.923], [-3.846, 0.0, -1.923], [0.0, 4.08, 0.0], [-3.846, 4.08, 0.0], [-5.77, 2.72, 0.0], [-1.923, 2.72, 0.0], [-5.77, 1.36, 1.923], [-1.923, 1.36, 1.923], [-3.846, 0.0, 1.923], [0.0, 0.0, 1.923], [-3.846, 4.08, 3.846], [0.0, 4.08, 3.846], [-1.923, 2.72, 3.846], [-5.77, 2.72, 3.846], [-1.953, 1.383, 5.809], [-5.776, 1.343, 5.74], [-0.034, 0.053, 5.716], [-3.844, -0.023, 5.809], [-5.849, 2.767, 7.58], [-3.873, 4.098, 7.787], [-0.029, 4.213, 7.629], [-8.774, 1.441, 9.754], [-1.824, 2.712, 7.777], [-4.43, 0.037, 9.819], [-6.297, 1.518, 9.499], [-7.27, 4.379, 10.249], [-2.406, 0.243, 11.784], [-3.956, 2.801, 10.179], [-5.11, -0.765, 12.082], [-6.897, 1.548, 12.162], [-1.587, 2.914, 11.675], [-7.956, 4.453, 13.039], [-3.576, 3.163, 12.919], [-4.588, 1.126, 13.369], [-0.658, -0.722, 15.326], [-5.935, 3.467, 14.664], [-3.301, -0.412, 14.937], [-1.149, 2.055, 14.514], [-6.199, 0.79, 15.213], [-3.602, 2.331, 15.322], [-4.692, 1.49, 17.443], [-2.137, 3.462, 17.457], [-7.319, -0.033, 17.539], [-4.857, -1.22, 17.048], [-2.061, 0.811, 16.967], [-7.245, 2.646, 16.977], [-3.41, -0.203, 19.656], [-0.958, 1.612, 19.764], [-6.009, 3.432, 19.483], [-3.548, 2.498, 19.987], [-0.86, -1.144, 19.912], [-5.964, 0.748, 19.959]]}, "structure_relaxed_in_r2scan": {"lattice_angstrom": [[0.0, 5.44, 0.0], [-7.693, 0.0, 0.0], [-2.113, -3.373, 38.393]], "species": ["Cu", "Cu", "Sc", "Sc", "Sc", "Cu", "Cu", "Cu", "Si", "Sc", "Si", "Sc", "Si", "Sc", "Sc", "Si", "Sc", "Si", "Si", "Si", "Si", "Si", "Si", "Si", "Si", "Si", "Si", "Si", "Si", "Si", "Si", "Si", "Si", "Si", "Si", "Si", "Si", "Si", "Si", "Si", "Si", "Si", "Si", "Si", "Si", "Si", "Si", "Si", "Si", "Si", "Si", "Si", "Si", "Si", "Si", "Si", "Si", "Si", "Si", "Si", "Sc", "Sc", "Sc", "Si", "Sc", "Si", "Si", "Cu", "Cu", "Cu", "Sc", "Sc", "Sc", "Cu", "Cu", "Sc", "Sc", "Sc", "Cu", "Cu", "Cu", "Sc", "Sc", "Sc", "Cu", "Cu", "Cu"], "cartesian_positions_angstrom": [[-5.08, 0.536, -16.692], [-2.74, 2.17, -16.617], [-0.156, 1.372, -16.188], [-5.19, 3.125, -16.143], [-2.677, 4.917, -16.071], [-0.096, 4.071, -16.248], [-6.11, 5.429, -14.594], [-1.931, 3.081, -14.345], [-0.666, 5.218, -13.931], [-3.803, 1.325, -13.682], [-4.387, 4.055, -13.656], [-7.011, 2.766, -13.513], [-1.391, 1.503, -12.254], [-6.214, 5.431, -11.843], [-2.314, 4.179, -11.806], [-5.106, 2.693, -11.596], [-7.576, 2.78, -10.213], [-2.175, 1.46, -9.764], [-3.855, 5.231, -9.754], [-0.236, 5.429, -9.732], [-5.519, 1.366, -9.549], [-1.933, 2.716, -7.722], [-0.04, 4.144, -7.708], [-5.763, 2.756, -7.668], [-3.826, 4.106, -7.694], [-5.774, 1.365, -5.767], [-1.919, 1.371, -5.785], [-3.843, 0.012, -5.771], [-0.001, 0.01, -5.758], [-3.846, 4.08, -3.846], [0.0, 4.08, -3.846], [-1.923, 2.72, -3.846], [-5.77, 2.72, -3.846], [-1.923, 1.36, -1.923], [-5.77, 1.36, -1.923], [0.0, 0.0, -1.923], [-3.846, 0.0, -1.923], [0.0, 4.08, 0.0], [-3.846, 4.08, 0.0], [-5.77, 2.72, 0.0], [-1.923, 2.72, 0.0], [-5.77, 1.36, 1.923], [-1.923, 1.36, 1.923], [-3.846, 0.0, 1.923], [0.0, 0.0, 1.923], [-3.846, 4.08, 3.846], [0.0, 4.08, 3.846], [-1.923, 2.72, 3.846], [-5.77, 2.72, 3.846], [-1.943, 1.4, 5.814], [-5.758, 1.351, 5.745], [-0.02, 0.062, 5.706], [-3.828, -0.013, 5.804], [-5.869, 2.796, 7.579], [-3.864, 4.095, 7.773], [-0.028, 4.26, 7.633], [-8.8, 1.526, 9.796], [-1.804, 2.739, 7.779], [-4.446, 0.035, 9.822], [-6.303, 1.497, 9.468], [-7.322, 4.395, 10.248], [-2.428, 0.246, 11.784], [-3.946, 2.793, 10.152], [-5.158, -0.847, 12.04], [-6.786, 1.682, 12.069], [-1.592, 2.948, 11.708], [-7.951, 4.604, 13.095], [-3.59, 3.072, 12.897], [-4.632, 1.017, 13.379], [-0.669, -0.819, 15.38], [-5.909, 3.445, 14.656], [-3.249, -0.412, 14.974], [-1.073, 1.992, 14.462], [-6.193, 0.764, 15.233], [-3.558, 2.314, 15.297], [-4.677, 1.462, 17.426], [-2.172, 3.464, 17.449], [-7.296, -0.095, 17.571], [-4.871, -1.268, 17.007], [-1.984, 0.856, 16.902], [-7.276, 2.593, 16.907], [-3.442, -0.228, 19.689], [-0.963, 1.62, 19.725], [-6.011, 3.368, 19.523], [-3.543, 2.464, 20.084], [-0.852, -1.13, 20.031], [-6.004, 0.681, 20.053]]}}, {"contact_face": "(100)", "contact_strains_percent": [2.9, -3.0], "area_angstrom2": 62.8, "formula": "Cu24Sc30Si73", "electron_barrier_eV": 0.23, "hole_barrier_eV": 0.89, "interface_energy_J_per_m2": -0.81, "rough_electron_barriers_at_the_semiconductors_upper_and_lower_faces_from_the_field_in_its_middle_eV": [0.31, 0.14], "depth_of_the_deepest_atom_whose_bonding_differs_from_the_bulks_angstrom": 3.9, "k_mesh": [4, 4, 1], "largest_force_eV_per_angstrom": 0.08, "relaxation_settled": true, "thickest_mixed_layer_angstrom": 3.3, "contact_atoms": 54, "contact_atoms_over_3.6_angstrom_from_the_semiconductors": 18, "structure_from_the_learned_potential": {"lattice_angstrom": [[3.846, 5.44, 0.0], [-7.693, 5.44, 0.0], [-1.465, 2.544, 37.545]], "species": ["Sc", "Sc", "Sc", "Sc", "Sc", "Sc", "Cu", "Cu", "Cu", "Cu", "Cu", "Si", "Si", "Si", "Cu", "Sc", "Sc", "Sc", "Sc", "Sc", "Si", "Sc", "Si", "Si", "Si", "Si", "Si", "Si", "Si", "Si", "Si", "Si", "Si", "Si", "Si", "Si", "Si", "Si", "Si", "Si", "Si", "Si", "Si", "Si", "Si", "Si", "Si", "Si", "Si", "Si", "Si", "Si", "Si", "Si", "Si", "Si", "Si", "Si", "Si", "Si", "Si", "Si", "Si", "Si", "Si", "Si", "Si", "Si", "Si", "Si", "Si", "Si", "Si", "Si", "Si", "Si", "Si", "Si", "Si", "Si", "Si", "Si", "Si", "Si", "Si", "Si", "Si", "Sc", "Sc", "Sc", "Sc", "Sc", "Sc", "Si", "Si", "Si", "Cu", "Si", "Cu", "Cu", "Cu", "Cu", "Cu", "Sc", "Sc", "Sc", "Sc", "Sc", "Sc", "Cu", "Cu", "Cu", "Cu", "Cu", "Cu", "Sc", "Sc", "Sc", "Sc", "Sc", "Sc", "Cu", "Cu", "Cu", "Cu", "Cu", "Cu"], "cartesian_positions_angstrom": [[-2.18, 4.003, -16.008], [-4.707, 5.616, -15.429], [-0.296, 6.81, -15.179], [0.37, 1.991, -15.162], [-2.788, 8.443, -14.953], [2.371, 4.974, -14.699], [-5.154, 7.746, -13.945], [-0.367, 4.365, -14.059], [-2.416, 5.69, -13.84], [-1.922, 2.32, -13.848], [-6.196, 5.172, -13.33], [-4.042, 3.706, -13.418], [1.111, 3.576, -12.567], [-4.016, 9.215, -12.427], [-1.916, 7.692, -12.369], [0.389, 6.418, -12.103], [-4.212, 6.439, -11.926], [-0.011, 1.194, -11.812], [-1.769, 3.996, -11.624], [-2.168, 9.554, -10.456], [-1.936, 6.864, -9.958], [2.065, 4.031, -10.159], [-1.992, 1.604, -9.76], [-5.653, 6.797, -9.626], [-0.082, 5.517, -9.568], [-3.68, 5.314, -9.574], [-0.023, 0.382, -9.2], [-1.902, 8.139, -7.834], [-1.921, 2.721, -7.696], [-0.005, 4.098, -7.699], [-5.762, 8.138, -7.67], [-3.828, 4.071, -7.636], [-3.831, 9.511, -7.65], [-1.916, 6.815, -5.828], [-5.772, 6.792, -5.749], [-1.91, 1.362, -5.775], [-3.844, 5.459, -5.752], [0.004, 0.002, -5.741], [0.014, 5.449, -5.768], [-3.846, 4.08, -3.846], [-3.846, 9.519, -3.846], [0.0, 4.08, -3.846], [-1.923, 8.159, -3.846], [1.923, 2.72, -3.846], [-1.923, 2.72, -3.846], [-1.923, 6.8, -1.923], [-5.77, 6.8, -1.923], [-1.923, 1.36, -1.923], [-3.846, 5.44, -1.923], [0.0, 0.0, -1.923], [0.0, 5.44, -1.923], [-3.846, 4.08, 0.0], [-3.846, 9.519, 0.0], [0.0, 4.08, 0.0], [-1.923, 8.159, 0.0], [1.923, 2.72, 0.0], [-1.923, 2.72, 0.0], [-1.923, 6.8, 1.923], [-5.77, 6.8, 1.923], [-1.923, 1.36, 1.923], [-3.846, 5.44, 1.923], [0.0, 0.0, 1.923], [0.0, 5.44, 1.923], [-3.846, 4.08, 3.846], [-3.846, 9.519, 3.846], [0.0, 4.08, 3.846], [-1.923, 8.159, 3.846], [1.923, 2.72, 3.846], [-1.923, 2.72, 3.846], [-1.932, 6.799, 5.78], [-5.775, 6.803, 5.788], [-1.921, 1.366, 5.786], [-3.856, 5.444, 5.754], [-0.001, -0.0, 5.765], [-0.002, 5.453, 5.752], [0.003, 4.081, 7.657], [-3.859, 4.077, 7.667], [-3.854, 9.505, 7.682], [-1.927, 2.728, 7.73], [-1.928, 8.137, 7.736], [-5.781, 8.136, 7.748], [0.053, 5.468, 9.515], [-3.868, 5.479, 9.51], [-3.905, 10.918, 9.529], [-1.928, 6.859, 9.744], [1.93, 6.914, 9.751], [-5.795, 6.904, 9.794], [-1.803, 4.027, 10.994], [-2.083, 9.428, 10.952], [1.926, 3.962, 11.208], [-3.829, 6.689, 11.945], [0.012, 6.675, 11.928], [-0.035, 1.244, 11.974], [-3.916, 3.845, 12.651], [0.066, 3.876, 13.362], [-1.934, 5.543, 13.547], [-5.676, 5.306, 13.507], [-3.873, 9.406, 13.482], [-5.722, 7.795, 13.582], [-1.989, 2.684, 13.543], [1.846, 5.506, 13.535], [-1.852, 8.051, 13.638], [-3.661, 4.266, 14.855], [-0.16, 1.293, 15.075], [-3.699, 6.851, 15.368], [1.956, 3.879, 15.806], [0.23, 7.04, 15.42], [-1.288, 4.337, 15.96], [-2.151, 9.575, 16.099], [-6.075, 6.817, 17.018], [-3.542, 3.609, 17.28], [-0.828, 2.419, 17.601], [-3.988, 8.334, 17.676], [-1.547, 6.896, 17.439], [0.709, 5.374, 17.562], [-5.739, 3.346, 19.261], [-2.985, 1.927, 19.203], [-0.437, 0.052, 18.64], [-4.045, 5.904, 18.509], [-1.236, 4.708, 19.246], [1.38, 2.969, 19.062], [-6.237, 5.858, 20.481], [-3.396, 3.948, 20.868], [-0.789, 2.155, 20.672], [-4.105, 9.154, 20.677], [-1.001, 6.942, 21.034], [1.244, 5.246, 20.89]]}, "structure_relaxed_in_r2scan": {"lattice_angstrom": [[3.846, 5.44, 0.0], [-7.693, 5.44, 0.0], [-1.45, 2.585, 37.505]], "species": ["Sc", "Sc", "Sc", "Sc", "Sc", "Sc", "Cu", "Cu", "Cu", "Cu", "Cu", "Si", "Si", "Si", "Cu", "Sc", "Sc", "Sc", "Sc", "Sc", "Si", "Sc", "Si", "Si", "Si", "Si", "Si", "Si", "Si", "Si", "Si", "Si", "Si", "Si", "Si", "Si", "Si", "Si", "Si", "Si", "Si", "Si", "Si", "Si", "Si", "Si", "Si", "Si", "Si", "Si", "Si", "Si", "Si", "Si", "Si", "Si", "Si", "Si", "Si", "Si", "Si", "Si", "Si", "Si", "Si", "Si", "Si", "Si", "Si", "Si", "Si", "Si", "Si", "Si", "Si", "Si", "Si", "Si", "Si", "Si", "Si", "Si", "Si", "Si", "Si", "Si", "Si", "Sc", "Sc", "Sc", "Sc", "Sc", "Sc", "Si", "Si", "Si", "Cu", "Si", "Cu", "Cu", "Cu", "Cu", "Cu", "Sc", "Sc", "Sc", "Sc", "Sc", "Sc", "Cu", "Cu", "Cu", "Cu", "Cu", "Cu", "Sc", "Sc", "Sc", "Sc", "Sc", "Sc", "Cu", "Cu", "Cu", "Cu", "Cu", "Cu"], "cartesian_positions_angstrom": [[-2.188, 3.991, -15.953], [-4.743, 5.624, -15.405], [-0.306, 6.795, -15.184], [0.332, 1.97, -15.209], [-2.828, 8.461, -14.983], [2.348, 4.97, -14.774], [-5.218, 7.755, -13.932], [-0.314, 4.349, -14.052], [-2.397, 5.676, -13.8], [-1.911, 2.283, -13.813], [-6.163, 5.151, -13.254], [-4.028, 3.719, -13.423], [1.164, 3.647, -12.533], [-4.03, 9.26, -12.408], [-1.911, 7.73, -12.382], [0.369, 6.419, -12.105], [-4.213, 6.517, -11.897], [0.001, 1.216, -11.818], [-1.775, 3.978, -11.622], [-2.168, 9.568, -10.448], [-1.929, 6.877, -9.961], [2.033, 4.014, -10.101], [-2.003, 1.574, -9.759], [-5.66, 6.782, -9.632], [-0.12, 5.51, -9.573], [-3.654, 5.323, -9.583], [-0.034, 0.393, -9.196], [-1.903, 8.125, -7.835], [-1.934, 2.7, -7.706], [-0.012, 4.078, -7.698], [-5.756, 8.116, -7.663], [-3.829, 4.074, -7.643], [-3.832, 9.51, -7.661], [-1.915, 6.815, -5.825], [-5.774, 6.789, -5.742], [-1.915, 1.355, -5.775], [-3.846, 5.455, -5.756], [0.002, -0.008, -5.752], [0.011, 5.437, -5.774], [-3.846, 4.08, -3.846], [-3.846, 9.519, -3.846], [0.0, 4.08, -3.846], [-1.923, 8.159, -3.846], [1.923, 2.72, -3.846], [-1.923, 2.72, -3.846], [-1.923, 6.8, -1.923], [-5.77, 6.8, -1.923], [-1.923, 1.36, -1.923], [-3.846, 5.44, -1.923], [0.0, 0.0, -1.923], [0.0, 5.44, -1.923], [-3.846, 4.08, 0.0], [-3.846, 9.519, 0.0], [0.0, 4.08, 0.0], [-1.923, 8.159, 0.0], [1.923, 2.72, 0.0], [-1.923, 2.72, 0.0], [-1.923, 6.8, 1.923], [-5.77, 6.8, 1.923], [-1.923, 1.36, 1.923], [-3.846, 5.44, 1.923], [0.0, 0.0, 1.923], [0.0, 5.44, 1.923], [-3.846, 4.08, 3.846], [-3.846, 9.519, 3.846], [0.0, 4.08, 3.846], [-1.923, 8.159, 3.846], [1.923, 2.72, 3.846], [-1.923, 2.72, 3.846], [-1.929, 6.798, 5.781], [-5.777, 6.799, 5.78], [-1.92, 1.365, 5.78], [-3.857, 5.443, 5.751], [-0.002, -0.006, 5.764], [0.001, 5.448, 5.752], [0.009, 4.074, 7.654], [-3.856, 4.071, 7.656], [-3.856, 9.496, 7.683], [-1.923, 2.72, 7.723], [-1.923, 8.129, 7.741], [-5.778, 8.117, 7.747], [0.064, 5.464, 9.518], [-3.855, 5.476, 9.5], [-3.923, 10.906, 9.542], [-1.927, 6.853, 9.75], [1.927, 6.925, 9.753], [-5.784, 6.909, 9.807], [-1.783, 4.037, 10.98], [-2.038, 9.436, 10.869], [1.9, 3.948, 11.229], [-3.818, 6.671, 11.97], [0.026, 6.663, 11.947], [-0.068, 1.215, 11.98], [-3.912, 3.859, 12.588], [0.042, 3.869, 13.313], [-1.969, 5.511, 13.56], [-5.702, 5.282, 13.494], [-3.888, 9.371, 13.513], [-5.745, 7.748, 13.619], [-1.996, 2.675, 13.545], [1.826, 5.486, 13.582], [-1.811, 8.088, 13.685], [-3.669, 4.241, 14.81], [-0.201, 1.246, 15.118], [-3.649, 6.834, 15.426], [1.938, 3.833, 15.856], [0.262, 7.069, 15.484], [-1.275, 4.361, 15.948], [-2.112, 9.623, 16.136], [-6.073, 6.78, 17.052], [-3.513, 3.71, 17.265], [-0.803, 2.432, 17.582], [-3.979, 8.352, 17.645], [-1.545, 6.935, 17.447], [0.716, 5.367, 17.572], [-5.742, 3.408, 19.256], [-2.996, 1.976, 19.146], [-0.478, 0.066, 18.644], [-4.006, 5.94, 18.569], [-1.231, 4.718, 19.212], [1.384, 2.976, 19.072], [-6.234, 5.89, 20.444], [-3.425, 3.985, 20.824], [-0.791, 2.163, 20.583], [-4.115, 9.173, 20.688], [-1.013, 6.96, 20.978], [1.239, 5.287, 20.857]]}}, {"contact_face": "(111)", "contact_strains_percent": [-3.0, -4.9], "area_angstrom2": 83.7, "formula": "Cu29Sc38Si103", "electron_barrier_eV": 0.33, "hole_barrier_eV": 0.79, "interface_energy_J_per_m2": -0.88, "rough_electron_barriers_at_the_semiconductors_upper_and_lower_faces_from_the_field_in_its_middle_eV": [0.4, 0.25], "depth_of_the_deepest_atom_whose_bonding_differs_from_the_bulks_angstrom": 3.9, "k_mesh": [4, 4, 1], "largest_force_eV_per_angstrom": 0.058, "relaxation_settled": true, "thickest_mixed_layer_angstrom": 4.5, "contact_atoms": 67, "contact_atoms_over_3.6_angstrom_from_the_semiconductors": 23, "structure_from_the_learned_potential": {"lattice_angstrom": [[-7.693, 0.0, 0.0], [-3.846, -10.879, 0.0], [3.571, 4.122, 38.17]], "species": ["Cu", "Cu", "Cu", "Cu", "Cu", "Sc", "Sc", "Sc", "Sc", "Cu", "Cu", "Cu", "Sc", "Si", "Si", "Si", "Cu", "Si", "Si", "Sc", "Sc", "Si", "Si", "Sc", "Sc", "Cu", "Si", "Sc", "Sc", "Sc", "Si", "Si", "Si", "Si", "Si", "Si", "Si", "Si", "Si", "Si", "Si", "Si", "Si", "Si", "Si", "Si", "Si", "Si", "Si", "Si", "Si", "Si", "Si", "Si", "Si", "Si", "Si", "Si", "Si", "Si", "Si", "Si", "Si", "Si", "Si", "Si", "Si", "Si", "Si", "Si", "Si", "Si", "Si", "Si", "Si", "Si", "Si", "Si", "Si", "Si", "Si", "Si", "Si", "Si", "Si", "Si", "Si", "Si", "Si", "Si", "Si", "Si", "Si", "Si", "Si", "Si", "Si", "Si", "Si", "Si", "Si", "Si", "Si", "Si", "Si", "Si", "Si", "Si", "Si", "Si", "Si", "Si", "Si", "Si", "Si", "Si", "Si", "Si", "Cu", "Sc", "Sc", "Sc", "Si", "Sc", "Si", "Sc", "Si", "Sc", "Si", "Cu", "Si", "Cu", "Si", "Si", "Cu", "Sc", "Sc", "Sc", "Sc", "Sc", "Cu", "Cu", "Cu", "Cu", "Cu", "Sc", "Sc", "Sc", "Sc", "Sc", "Cu", "Cu", "Cu", "Cu", "Cu", "Sc", "Sc", "Sc", "Sc", "Sc", "Cu", "Cu", "Cu", "Cu", "Cu", "Sc", "Sc", "Sc", "Sc", "Sc"], "cartesian_positions_angstrom": [[-5.588, -8.775, -16.471], [-8.777, -11.28, -16.692], [-1.011, -2.129, -16.59], [-5.081, -4.431, -16.75], [-8.548, -6.609, -16.003], [-5.938, -6.404, -15.277], [-2.587, -4.715, -15.691], [-6.064, -2.345, -15.061], [-2.806, -0.306, -14.986], [-7.802, -4.446, -14.666], [-7.706, -8.491, -14.606], [-3.914, -10.913, -14.058], [-2.737, -7.843, -14.205], [-5.375, -9.002, -14.138], [-9.31, -10.386, -14.536], [-1.05, -2.22, -14.272], [-3.368, -2.841, -14.143], [-5.278, -7.09, -12.723], [-4.541, -1.204, -13.018], [-7.894, -6.252, -12.566], [-4.995, -4.276, -12.469], [-7.656, -3.402, -12.468], [-2.187, -4.452, -12.893], [-7.491, -9.614, -12.087], [-4.066, -9.425, -11.729], [-3.258, -6.34, -11.752], [-9.48, -8.046, -11.444], [-2.036, -1.682, -11.67], [-6.124, -1.605, -10.948], [-5.733, -6.89, -10.101], [-9.634, -9.626, -9.674], [-7.753, -5.265, -9.793], [-5.688, -3.998, -9.677], [-1.853, -3.714, -9.698], [-5.906, -9.615, -9.648], [-3.636, -5.246, -9.695], [-0.192, -0.127, -9.567], [-3.867, -0.257, -9.66], [-7.73, -6.733, -7.822], [-9.608, -8.189, -7.765], [-5.721, -2.731, -7.684], [-3.823, -6.788, -7.804], [-7.659, -1.382, -7.611], [-5.812, -8.167, -7.7], [-1.896, -2.708, -7.604], [-3.819, -1.368, -7.604], [-9.6, -9.478, -5.784], [-5.762, -9.512, -5.764], [-5.774, -4.105, -5.774], [-1.926, -4.113, -5.745], [-7.695, -5.466, -5.804], [-3.856, -5.472, -5.808], [-3.852, 0.032, -5.742], [0.032, 0.036, -5.75], [-7.693, -6.8, -3.846], [-3.846, -6.8, -3.846], [-3.846, -1.36, -3.846], [-7.693, -1.36, -3.846], [-5.77, -2.72, -3.846], [-1.923, -2.72, -3.846], [-5.77, -8.159, -3.846], [-9.616, -8.159, -3.846], [-5.77, -4.08, -1.923], [-1.923, -4.08, -1.923], [-5.77, -9.519, -1.923], [-9.616, -9.519, -1.923], [-3.846, 0.0, -1.923], [0.0, 0.0, -1.923], [-3.846, -5.44, -1.923], [-7.693, -5.44, -1.923], [-3.846, -1.36, 0.0], [-7.693, -1.36, 0.0], [-3.846, -6.8, 0.0], [-7.693, -6.8, 0.0], [-5.77, -8.159, 0.0], [-9.616, -8.159, 0.0], [-1.923, -2.72, 0.0], [-5.77, -2.72, 0.0], [-5.77, -9.519, 1.923], [-9.616, -9.519, 1.923], [-1.923, -4.08, 1.923], [-5.77, -4.08, 1.923], [-3.846, -5.44, 1.923], [-7.693, -5.44, 1.923], [0.0, 0.0, 1.923], [-3.846, 0.0, 1.923], [-3.846, -6.8, 3.846], [-7.693, -6.8, 3.846], [-7.693, -1.36, 3.846], [-3.846, -1.36, 3.846], [-1.923, -2.72, 3.846], [-5.77, -2.72, 3.846], [-9.616, -8.159, 3.846], [-5.77, -8.159, 3.846], [-1.921, -4.135, 5.706], [-5.756, -4.088, 5.782], [-9.636, -9.502, 5.794], [-5.782, -9.504, 5.778], [-0.018, 0.01, 5.781], [-3.863, 0.043, 5.733], [-7.679, -5.478, 5.81], [-3.847, -5.474, 5.78], [-1.959, -2.7, 7.533], [-5.751, -2.666, 7.666], [-3.853, -6.812, 7.731], [-5.743, -8.193, 7.746], [-7.702, -6.84, 7.781], [-7.714, -1.382, 7.681], [-9.637, -8.217, 7.798], [-3.832, -1.295, 7.641], [-2.116, -3.98, 9.44], [-5.816, -3.977, 9.602], [-7.82, -5.304, 9.613], [-9.7, -9.719, 9.684], [-4.006, -5.526, 9.693], [-7.423, -10.992, 9.685], [-5.613, -9.421, 9.762], [-7.7, -0.337, 9.796], [-2.95, -2.208, 10.773], [-7.934, -8.551, 11.355], [-7.622, -3.014, 11.599], [-5.312, -0.794, 11.663], [-4.682, -3.539, 11.903], [-2.332, -5.119, 11.839], [-7.453, -5.949, 11.842], [-5.032, -7.301, 11.897], [-10.667, -9.23, 12.134], [-5.413, -10.89, 12.118], [-2.524, -2.47, 13.009], [-6.079, -4.877, 13.378], [-5.738, -2.573, 13.89], [-9.064, -9.267, 13.835], [-2.977, -7.116, 13.682], [-6.65, -8.957, 13.721], [-6.823, -0.492, 13.779], [-8.084, -6.649, 14.418], [-3.645, -4.472, 14.635], [-8.318, -2.592, 14.816], [-3.786, -0.606, 14.746], [-4.115, -9.306, 14.788], [-5.294, -6.881, 14.705], [-1.478, -0.384, 16.214], [-5.139, -2.59, 16.203], [-9.09, -4.753, 16.351], [-9.207, -9.075, 16.262], [-6.596, -8.864, 16.542], [-3.001, -6.926, 16.58], [-6.392, -4.862, 16.314], [-2.699, -2.582, 17.229], [-6.571, -0.484, 16.693], [-7.947, -6.72, 17.421], [-4.207, -4.725, 17.766], [-7.761, -2.78, 17.68], [-4.078, -0.247, 17.583], [-3.88, -9.233, 17.708], [-1.574, -0.274, 18.806], [-8.964, -8.727, 18.883], [-5.349, -7.081, 18.799], [-9.458, -4.974, 18.976], [-5.287, -2.519, 18.846], [-6.589, -8.973, 20.383], [-2.77, -6.844, 20.512], [-6.75, -4.829, 18.991], [-2.816, -2.662, 20.179], [-6.61, -0.291, 19.426], [-7.792, -2.783, 20.592], [-4.111, -0.347, 20.678], [-3.871, -9.168, 20.645], [-7.734, -6.432, 21.293], [-4.599, -4.724, 20.866]]}, "structure_relaxed_in_r2scan": {"lattice_angstrom": [[-7.693, 0.0, 0.0], [-3.846, -10.879, 0.0], [3.533, 4.112, 38.162]], "species": ["Cu", "Cu", "Cu", "Cu", "Cu", "Sc", "Sc", "Sc", "Sc", "Cu", "Cu", "Cu", "Sc", "Si", "Si", "Si", "Cu", "Si", "Si", "Sc", "Sc", "Si", "Si", "Sc", "Sc", "Cu", "Si", "Sc", "Sc", "Sc", "Si", "Si", "Si", "Si", "Si", "Si", "Si", "Si", "Si", "Si", "Si", "Si", "Si", "Si", "Si", "Si", "Si", "Si", "Si", "Si", "Si", "Si", "Si", "Si", "Si", "Si", "Si", "Si", "Si", "Si", "Si", "Si", "Si", "Si", "Si", "Si", "Si", "Si", "Si", "Si", "Si", "Si", "Si", "Si", "Si", "Si", "Si", "Si", "Si", "Si", "Si", "Si", "Si", "Si", "Si", "Si", "Si", "Si", "Si", "Si", "Si", "Si", "Si", "Si", "Si", "Si", "Si", "Si", "Si", "Si", "Si", "Si", "Si", "Si", "Si", "Si", "Si", "Si", "Si", "Si", "Si", "Si", "Si", "Si", "Si", "Si", "Si", "Si", "Cu", "Sc", "Sc", "Sc", "Si", "Sc", "Si", "Sc", "Si", "Sc", "Si", "Cu", "Si", "Cu", "Si", "Si", "Cu", "Sc", "Sc", "Sc", "Sc", "Sc", "Cu", "Cu", "Cu", "Cu", "Cu", "Sc", "Sc", "Sc", "Sc", "Sc", "Cu", "Cu", "Cu", "Cu", "Cu", "Sc", "Sc", "Sc", "Sc", "Sc", "Cu", "Cu", "Cu", "Cu", "Cu", "Sc", "Sc", "Sc", "Sc", "Sc"], "cartesian_positions_angstrom": [[-5.452, -8.793, -16.462], [-8.749, -11.245, -16.761], [-0.933, -2.11, -16.572], [-4.966, -4.499, -16.786], [-8.576, -6.619, -15.945], [-5.976, -6.407, -15.293], [-2.516, -4.655, -15.685], [-6.039, -2.352, -15.17], [-2.848, -0.327, -15.0], [-7.761, -4.407, -14.626], [-7.782, -8.561, -14.591], [-3.947, -10.852, -14.26], [-2.841, -7.846, -14.242], [-5.466, -8.984, -14.138], [-9.346, -10.398, -14.609], [-1.038, -2.196, -14.243], [-3.373, -2.814, -14.09], [-5.299, -7.11, -12.712], [-4.631, -1.203, -13.04], [-7.923, -6.271, -12.632], [-5.048, -4.294, -12.497], [-7.719, -3.421, -12.426], [-2.233, -4.46, -12.879], [-7.528, -9.653, -12.047], [-4.1, -9.477, -11.79], [-3.28, -6.35, -11.775], [-9.522, -8.075, -11.485], [-2.142, -1.727, -11.706], [-6.078, -1.619, -10.896], [-5.724, -6.905, -10.092], [-9.651, -9.628, -9.709], [-7.731, -5.249, -9.829], [-5.646, -4.018, -9.659], [-1.845, -3.708, -9.717], [-5.893, -9.615, -9.638], [-3.616, -5.266, -9.7], [-0.211, -0.157, -9.592], [-3.853, -0.249, -9.632], [-7.742, -6.73, -7.844], [-9.608, -8.216, -7.787], [-5.72, -2.744, -7.676], [-3.814, -6.79, -7.804], [-7.659, -1.394, -7.616], [-5.813, -8.158, -7.687], [-1.895, -2.727, -7.609], [-3.823, -1.377, -7.593], [-9.601, -9.479, -5.785], [-5.76, -9.518, -5.76], [-5.779, -4.116, -5.768], [-1.927, -4.113, -5.739], [-7.703, -5.479, -5.813], [-3.852, -5.479, -5.809], [-3.852, 0.029, -5.742], [0.036, 0.03, -5.759], [-7.693, -6.8, -3.846], [-3.846, -6.8, -3.846], [-3.846, -1.36, -3.846], [-7.693, -1.36, -3.846], [-5.77, -2.72, -3.846], [-1.923, -2.72, -3.846], [-5.77, -8.159, -3.846], [-9.616, -8.159, -3.846], [-5.77, -4.08, -1.923], [-1.923, -4.08, -1.923], [-5.77, -9.519, -1.923], [-9.616, -9.519, -1.923], [-3.846, 0.0, -1.923], [0.0, 0.0, -1.923], [-3.846, -5.44, -1.923], [-7.693, -5.44, -1.923], [-3.846, -1.36, 0.0], [-7.693, -1.36, 0.0], [-3.846, -6.8, 0.0], [-7.693, -6.8, 0.0], [-5.77, -8.159, 0.0], [-9.616, -8.159, 0.0], [-1.923, -2.72, 0.0], [-5.77, -2.72, 0.0], [-5.77, -9.519, 1.923], [-9.616, -9.519, 1.923], [-1.923, -4.08, 1.923], [-5.77, -4.08, 1.923], [-3.846, -5.44, 1.923], [-7.693, -5.44, 1.923], [0.0, 0.0, 1.923], [-3.846, 0.0, 1.923], [-3.846, -6.8, 3.846], [-7.693, -6.8, 3.846], [-7.693, -1.36, 3.846], [-3.846, -1.36, 3.846], [-1.923, -2.72, 3.846], [-5.77, -2.72, 3.846], [-9.616, -8.159, 3.846], [-5.77, -8.159, 3.846], [-1.92, -4.127, 5.713], [-5.758, -4.088, 5.781], [-9.639, -9.506, 5.792], [-5.78, -9.502, 5.782], [-0.018, 0.009, 5.778], [-3.864, 0.042, 5.741], [-7.681, -5.484, 5.823], [-3.843, -5.473, 5.783], [-1.966, -2.69, 7.537], [-5.761, -2.664, 7.662], [-3.844, -6.81, 7.735], [-5.733, -8.194, 7.756], [-7.704, -6.86, 7.802], [-7.721, -1.374, 7.684], [-9.64, -8.229, 7.802], [-3.843, -1.283, 7.658], [-2.102, -3.979, 9.434], [-5.831, -4.02, 9.554], [-7.82, -5.311, 9.61], [-9.703, -9.73, 9.71], [-3.99, -5.519, 9.695], [-7.38, -10.979, 9.712], [-5.577, -9.401, 9.788], [-7.687, -0.379, 9.827], [-2.847, -2.234, 10.809], [-7.908, -8.496, 11.351], [-7.494, -2.945, 11.568], [-5.126, -0.768, 11.774], [-4.737, -3.539, 11.862], [-2.323, -5.059, 11.852], [-7.456, -5.886, 11.85], [-5.029, -7.246, 11.951], [-10.668, -9.249, 12.13], [-5.437, -10.887, 12.15], [-2.766, -2.393, 13.097], [-6.153, -4.785, 13.423], [-5.708, -2.508, 13.925], [-9.081, -9.211, 13.816], [-2.963, -7.1, 13.648], [-6.651, -8.906, 13.734], [-6.887, -0.48, 13.69], [-8.081, -6.631, 14.422], [-3.693, -4.489, 14.684], [-8.327, -2.622, 14.733], [-3.839, -0.512, 14.789], [-4.116, -9.286, 14.792], [-5.293, -6.861, 14.737], [-1.447, -0.388, 16.164], [-5.164, -2.608, 16.229], [-9.127, -4.761, 16.296], [-9.13, -9.102, 16.251], [-6.545, -8.876, 16.624], [-2.937, -6.964, 16.606], [-6.439, -4.864, 16.355], [-2.699, -2.567, 17.126], [-6.567, -0.482, 16.654], [-7.962, -6.748, 17.461], [-4.155, -4.696, 17.644], [-7.734, -2.766, 17.661], [-4.084, -0.258, 17.546], [-3.876, -9.271, 17.694], [-1.568, -0.322, 18.782], [-8.996, -8.842, 18.856], [-5.268, -7.032, 18.746], [-9.416, -4.906, 18.924], [-5.234, -2.496, 18.836], [-6.563, -8.993, 20.285], [-2.734, -6.835, 20.46], [-6.692, -4.806, 19.04], [-2.763, -2.67, 20.192], [-6.66, -0.336, 19.469], [-7.739, -2.784, 20.652], [-4.08, -0.358, 20.717], [-3.875, -9.156, 20.628], [-7.723, -6.511, 21.061], [-4.506, -4.703, 20.848]]}}, {"contact_face": "(100)", "contact_strains_percent": [5.3, -5.1], "area_angstrom2": 83.7, "formula": "Cu32Sc40Si107", "electron_barrier_eV": 0.34, "hole_barrier_eV": 0.78, "interface_energy_J_per_m2": -0.73, "rough_electron_barriers_at_the_semiconductors_upper_and_lower_faces_from_the_field_in_its_middle_eV": [0.28, 0.4], "depth_of_the_deepest_atom_whose_bonding_differs_from_the_bulks_angstrom": 3.7, "k_mesh": [4, 2, 1], "largest_force_eV_per_angstrom": 0.06, "relaxation_settled": true, "thickest_mixed_layer_angstrom": 4.2, "contact_atoms": 72, "contact_atoms_over_3.6_angstrom_from_the_semiconductors": 27, "structure_from_the_learned_potential": {"lattice_angstrom": [[3.846, 5.44, 0.0], [-11.539, 5.44, 0.0], [1.164, 2.252, 40.108]], "species": ["Sc", "Sc", "Sc", "Sc", "Sc", "Sc", "Sc", "Sc", "Cu", "Cu", "Cu", "Si", "Cu", "Cu", "Sc", "Cu", "Si", "Si", "Cu", "Si", "Si", "Cu", "Sc", "Sc", "Sc", "Sc", "Sc", "Si", "Sc", "Sc", "Si", "Si", "Si", "Si", "Si", "Si", "Si", "Si", "Si", "Si", "Si", "Si", "Si", "Si", "Si", "Si", "Si", "Si", "Si", "Si", "Si", "Si", "Si", "Si", "Si", "Si", "Si", "Si", "Si", "Si", "Si", "Si", "Si", "Si", "Si", "Si", "Si", "Si", "Si", "Si", "Si", "Si", "Si", "Si", "Si", "Si", "Si", "Si", "Si", "Si", "Si", "Si", "Si", "Si", "Si", "Si", "Si", "Si", "Si", "Si", "Si", "Si", "Si", "Si", "Si", "Si", "Si", "Si", "Si", "Si", "Si", "Si", "Si", "Si", "Si", "Si", "Si", "Si", "Si", "Si", "Si", "Si", "Si", "Si", "Si", "Si", "Si", "Si", "Si", "Si", "Si", "Si", "Si", "Si", "Si", "Sc", "Sc", "Sc", "Si", "Sc", "Sc", "Si", "Sc", "Sc", "Si", "Cu", "Si", "Cu", "Sc", "Cu", "Si", "Si", "Cu", "Cu", "Cu", "Cu", "Cu", "Sc", "Sc", "Sc", "Sc", "Sc", "Sc", "Sc", "Sc", "Cu", "Cu", "Cu", "Cu", "Cu", "Cu", "Cu", "Cu", "Sc", "Sc", "Sc", "Sc", "Sc", "Sc", "Sc", "Sc", "Cu", "Cu", "Cu", "Cu", "Cu", "Cu", "Cu", "Cu"], "cartesian_positions_angstrom": [[-1.063, 4.734, -18.205], [-5.298, 4.099, -18.072], [1.584, 3.131, -18.03], [-3.376, 6.84, -18.14], [-5.952, 8.735, -18.132], [-7.971, 6.047, -17.846], [-0.213, 0.286, -17.378], [-3.147, 1.908, -17.22], [-7.426, 3.602, -16.532], [-3.08, 4.655, -16.491], [-0.611, 2.765, -16.33], [-7.872, 8.467, -16.246], [-1.957, 6.879, -15.866], [-9.861, 7.042, -15.638], [-5.5, 6.247, -15.676], [1.731, 4.085, -15.378], [-0.446, 5.082, -15.519], [-4.882, 3.538, -15.386], [-5.812, 9.002, -15.277], [-8.29, 5.404, -15.135], [-1.804, 0.962, -15.013], [-7.596, 10.548, -14.616], [-3.474, 8.424, -13.879], [0.017, 2.683, -13.673], [-2.723, 5.074, -13.807], [-7.483, 7.576, -13.602], [-0.162, 7.195, -13.511], [-5.071, 6.237, -13.02], [-9.616, 5.343, -12.68], [2.136, 5.438, -12.311], [-0.497, 4.785, -11.94], [-9.536, 7.969, -11.737], [-2.018, 2.912, -11.744], [-4.145, 4.214, -11.581], [-1.993, 7.995, -11.562], [-7.506, 4.202, -11.466], [-5.448, 8.027, -11.453], [-7.568, 9.176, -11.377], [-1.924, 1.468, -9.768], [-0.011, 5.494, -9.727], [3.868, 5.428, -9.684], [-9.594, 6.819, -9.676], [-1.956, 6.798, -9.562], [-7.653, 5.486, -9.534], [-3.841, 5.382, -9.549], [-5.701, 6.796, -9.482], [0.02, 4.106, -7.785], [-1.884, 2.707, -7.738], [1.915, 2.723, -7.729], [-7.71, 9.536, -7.711], [-5.782, 2.716, -7.654], [-7.68, 4.102, -7.638], [-5.764, 8.208, -7.638], [-3.832, 4.028, -7.662], [-5.76, 6.806, -5.752], [-1.918, 6.783, -5.755], [-9.622, 6.812, -5.784], [-1.914, 1.36, -5.789], [-7.691, 5.469, -5.742], [-3.84, 5.429, -5.764], [-11.543, 5.443, -5.774], [0.009, 5.428, -5.805], [-7.693, 4.08, -3.846], [-3.846, 4.08, -3.846], [-7.693, 9.519, -3.846], [0.0, 4.08, -3.846], [-5.77, 8.159, -3.846], [-5.77, 2.72, -3.846], [-9.616, 8.159, -3.846], [-1.923, 2.72, -3.846], [-5.77, 6.8, -1.923], [-1.923, 6.8, -1.923], [-9.616, 6.8, -1.923], [-1.923, 1.36, -1.923], [-7.693, 5.44, -1.923], [-3.846, 5.44, -1.923], [-11.539, 5.44, -1.923], [0.0, 5.44, -1.923], [-7.693, 4.08, 0.0], [-3.846, 4.08, 0.0], [-7.693, 9.519, 0.0], [0.0, 4.08, 0.0], [-5.77, 8.159, 0.0], [-5.77, 2.72, 0.0], [-9.616, 8.159, 0.0], [-1.923, 2.72, 0.0], [-5.77, 6.8, 1.923], [-1.923, 6.8, 1.923], [-9.616, 6.8, 1.923], [-1.923, 1.36, 1.923], [-7.693, 5.44, 1.923], [-3.846, 5.44, 1.923], [-11.539, 5.44, 1.923], [0.0, 5.44, 1.923], [-7.693, 4.08, 3.846], [-3.846, 4.08, 3.846], [-7.693, 9.519, 3.846], [0.0, 4.08, 3.846], [-5.77, 8.159, 3.846], [-5.77, 2.72, 3.846], [-9.616, 8.159, 3.846], [-1.923, 2.72, 3.846], [-5.754, 6.803, 5.769], [-1.916, 6.844, 5.834], [-9.637, 6.763, 5.729], [-1.941, 1.35, 5.78], [-7.683, 5.465, 5.722], [-3.822, 5.471, 5.737], [-11.565, 5.414, 5.786], [-0.026, 5.444, 5.798], [-7.66, 4.106, 7.612], [1.858, 2.708, 7.606], [-3.867, 4.098, 7.628], [-7.716, 9.442, 7.695], [-5.728, 8.167, 7.688], [-1.945, 2.715, 7.715], [-0.022, 4.103, 7.752], [-1.915, 8.137, 7.841], [-9.842, 6.726, 9.423], [-7.787, 5.441, 9.524], [-5.817, 6.748, 9.586], [-3.901, 5.318, 9.606], [-1.817, 1.332, 9.638], [-7.77, 10.722, 9.673], [0.21, 5.102, 9.886], [-4.052, 2.572, 10.182], [-3.416, 8.239, 10.31], [-8.208, 8.284, 10.76], [-1.89, 5.797, 10.886], [-0.194, 2.867, 11.678], [-9.447, 5.27, 11.641], [-5.704, 7.925, 11.693], [1.883, 5.494, 12.206], [-4.545, 5.226, 12.226], [-3.148, 2.62, 12.827], [-7.349, 6.718, 12.897], [-7.146, 4.315, 12.97], [-1.861, 4.653, 13.106], [-1.942, 7.368, 13.058], [-7.128, 9.223, 13.328], [-9.292, 8.073, 13.423], [-11.079, 6.188, 13.532], [-4.75, 8.073, 13.85], [0.369, 4.15, 14.172], [-1.298, 2.086, 14.214], [-5.983, 5.674, 14.516], [-4.019, 3.987, 14.523], [-8.901, 5.22, 15.064], [0.122, 6.763, 15.379], [2.774, 4.868, 15.439], [-6.88, 7.876, 15.736], [-1.744, 4.144, 15.848], [-6.269, 3.442, 15.719], [-3.94, 6.34, 15.821], [0.825, 2.191, 15.952], [-1.773, 6.627, 17.408], [-4.63, 8.809, 17.191], [-10.786, 4.981, 17.418], [-1.522, 1.585, 17.066], [-4.068, 3.859, 17.195], [-6.306, 5.639, 17.114], [-8.846, 8.32, 17.628], [0.568, 4.739, 17.098], [-6.217, 3.464, 18.914], [-8.521, 5.684, 18.648], [0.519, 2.016, 19.222], [-1.485, 4.429, 18.995], [-4.224, 6.114, 18.86], [-6.555, 8.154, 18.899], [2.339, 4.973, 19.029], [0.37, 7.268, 18.842], [-2.05, 6.605, 20.426], [-4.56, 8.658, 20.604], [-10.627, 4.87, 20.252], [-1.474, 2.445, 20.83], [-3.672, 4.027, 20.558], [-6.394, 6.002, 20.599], [-8.769, 8.142, 20.479], [0.319, 4.411, 20.993]]}, "structure_relaxed_in_r2scan": {"lattice_angstrom": [[3.846, 5.44, 0.0], [-11.539, 5.44, 0.0], [0.938, 2.582, 40.083]], "species": ["Sc", "Sc", "Sc", "Sc", "Sc", "Sc", "Sc", "Sc", "Cu", "Cu", "Cu", "Si", "Cu", "Cu", "Sc", "Cu", "Si", "Si", "Cu", "Si", "Si", "Cu", "Sc", "Sc", "Sc", "Sc", "Sc", "Si", "Sc", "Sc", "Si", "Si", "Si", "Si", "Si", "Si", "Si", "Si", "Si", "Si", "Si", "Si", "Si", "Si", "Si", "Si", "Si", "Si", "Si", "Si", "Si", "Si", "Si", "Si", "Si", "Si", "Si", "Si", "Si", "Si", "Si", "Si", "Si", "Si", "Si", "Si", "Si", "Si", "Si", "Si", "Si", "Si", "Si", "Si", "Si", "Si", "Si", "Si", "Si", "Si", "Si", "Si", "Si", "Si", "Si", "Si", "Si", "Si", "Si", "Si", "Si", "Si", "Si", "Si", "Si", "Si", "Si", "Si", "Si", "Si", "Si", "Si", "Si", "Si", "Si", "Si", "Si", "Si", "Si", "Si", "Si", "Si", "Si", "Si", "Si", "Si", "Si", "Si", "Si", "Si", "Si", "Si", "Si", "Si", "Si", "Sc", "Sc", "Sc", "Si", "Sc", "Sc", "Si", "Sc", "Sc", "Si", "Cu", "Si", "Cu", "Sc", "Cu", "Si", "Si", "Cu", "Cu", "Cu", "Cu", "Cu", "Sc", "Sc", "Sc", "Sc", "Sc", "Sc", "Sc", "Sc", "Cu", "Cu", "Cu", "Cu", "Cu", "Cu", "Cu", "Cu", "Sc", "Sc", "Sc", "Sc", "Sc", "Sc", "Sc", "Sc", "Cu", "Cu", "Cu", "Cu", "Cu", "Cu", "Cu", "Cu"], "cartesian_positions_angstrom": [[-0.754, 4.465, -18.182], [-5.139, 3.929, -18.159], [1.859, 2.772, -18.141], [-3.129, 6.511, -18.112], [-5.719, 8.508, -18.159], [-7.677, 5.773, -18.07], [0.078, 0.018, -17.16], [-2.948, 1.741, -17.142], [-7.293, 3.458, -16.591], [-2.925, 4.436, -16.402], [-0.412, 2.569, -16.361], [-7.594, 7.914, -16.331], [-2.063, 6.931, -15.762], [-9.688, 7.311, -15.478], [-5.415, 6.139, -15.674], [1.34, 4.603, -16.206], [-0.816, 5.004, -15.503], [-4.816, 3.501, -15.376], [-5.887, 8.898, -15.246], [-8.384, 5.337, -15.417], [-1.236, 0.788, -14.772], [-8.371, 9.407, -14.672], [-3.555, 8.505, -13.908], [0.075, 3.044, -13.73], [-2.711, 5.236, -13.595], [-7.528, 7.074, -13.406], [-0.041, 7.086, -13.628], [-5.065, 6.233, -12.945], [-10.097, 5.315, -13.222], [2.106, 5.499, -12.13], [-0.534, 4.898, -11.859], [-9.654, 7.849, -11.74], [-2.047, 2.957, -11.722], [-4.153, 4.199, -11.521], [-2.091, 8.09, -11.646], [-7.671, 4.454, -11.626], [-5.515, 8.129, -11.518], [-7.665, 9.142, -11.496], [-1.912, 1.524, -9.726], [-0.043, 5.607, -9.675], [3.833, 5.359, -9.683], [-9.669, 6.792, -9.651], [-2.023, 6.889, -9.617], [-7.686, 5.531, -9.557], [-3.888, 5.434, -9.536], [-5.733, 6.878, -9.52], [0.009, 4.157, -7.766], [-1.892, 2.764, -7.713], [1.865, 2.714, -7.72], [-7.76, 9.525, -7.698], [-5.817, 2.746, -7.665], [-7.696, 4.143, -7.656], [-5.781, 8.239, -7.638], [-3.865, 4.062, -7.66], [-5.772, 6.819, -5.761], [-1.931, 6.802, -5.767], [-9.645, 6.82, -5.777], [-1.919, 1.379, -5.788], [-7.708, 5.48, -5.746], [-3.851, 5.44, -5.757], [-11.56, 5.442, -5.772], [-0.001, 5.453, -5.789], [-7.693, 4.08, -3.846], [-3.846, 4.08, -3.846], [-7.693, 9.519, -3.846], [0.0, 4.08, -3.846], [-5.77, 8.159, -3.846], [-5.77, 2.72, -3.846], [-9.616, 8.159, -3.846], [-1.923, 2.72, -3.846], [-5.77, 6.8, -1.923], [-1.923, 6.8, -1.923], [-9.616, 6.8, -1.923], [-1.923, 1.36, -1.923], [-7.693, 5.44, -1.923], [-3.846, 5.44, -1.923], [-11.539, 5.44, -1.923], [0.0, 5.44, -1.923], [-7.693, 4.08, 0.0], [-3.846, 4.08, 0.0], [-7.693, 9.519, 0.0], [0.0, 4.08, 0.0], [-5.77, 8.159, 0.0], [-5.77, 2.72, 0.0], [-9.616, 8.159, 0.0], [-1.923, 2.72, 0.0], [-5.77, 6.8, 1.923], [-1.923, 6.8, 1.923], [-9.616, 6.8, 1.923], [-1.923, 1.36, 1.923], [-7.693, 5.44, 1.923], [-3.846, 5.44, 1.923], [-11.539, 5.44, 1.923], [0.0, 5.44, 1.923], [-7.693, 4.08, 3.846], [-3.846, 4.08, 3.846], [-7.693, 9.519, 3.846], [0.0, 4.08, 3.846], [-5.77, 8.159, 3.846], [-5.77, 2.72, 3.846], [-9.616, 8.159, 3.846], [-1.923, 2.72, 3.846], [-5.752, 6.8, 5.769], [-1.92, 6.862, 5.842], [-9.637, 6.761, 5.722], [-1.948, 1.365, 5.778], [-7.685, 5.461, 5.718], [-3.812, 5.468, 5.744], [-11.574, 5.423, 5.773], [-0.033, 5.456, 5.789], [-7.666, 4.118, 7.607], [1.852, 2.708, 7.589], [-3.885, 4.109, 7.651], [-7.72, 9.451, 7.671], [-5.739, 8.167, 7.687], [-1.943, 2.733, 7.703], [-0.023, 4.121, 7.746], [-1.931, 8.138, 7.865], [-9.857, 6.754, 9.433], [-7.788, 5.459, 9.515], [-5.844, 6.808, 9.624], [-3.936, 5.318, 9.655], [-1.793, 1.36, 9.63], [-7.776, 10.723, 9.658], [0.186, 5.112, 9.895], [-4.034, 2.556, 10.199], [-3.403, 8.263, 10.382], [-8.168, 8.265, 10.732], [-1.901, 5.718, 10.921], [-0.239, 2.93, 11.713], [-9.451, 5.318, 11.655], [-5.728, 7.988, 11.686], [1.963, 5.51, 12.169], [-4.565, 5.199, 12.284], [-3.105, 2.564, 12.824], [-7.313, 6.721, 12.933], [-7.188, 4.252, 12.957], [-1.897, 4.628, 13.187], [-1.883, 7.35, 13.084], [-7.099, 9.224, 13.352], [-9.284, 8.111, 13.345], [-11.041, 6.262, 13.559], [-4.762, 7.962, 13.826], [0.395, 4.151, 14.168], [-1.31, 2.076, 14.244], [-6.058, 5.551, 14.56], [-4.027, 3.86, 14.533], [-8.913, 5.128, 15.126], [0.16, 6.716, 15.426], [2.835, 4.866, 15.461], [-6.818, 7.808, 15.799], [-1.715, 4.132, 15.896], [-6.288, 3.313, 15.774], [-3.946, 6.207, 15.773], [0.842, 2.204, 15.951], [-1.675, 6.559, 17.391], [-4.607, 8.797, 17.282], [-10.718, 4.925, 17.389], [-1.512, 1.6, 17.041], [-4.067, 3.77, 17.171], [-6.248, 5.514, 17.106], [-8.84, 8.353, 17.608], [0.607, 4.721, 17.085], [-6.105, 3.427, 18.966], [-8.467, 5.71, 18.587], [0.526, 2.052, 19.208], [-1.478, 4.358, 19.019], [-4.141, 6.138, 18.799], [-6.544, 8.134, 18.918], [2.388, 5.02, 18.968], [0.392, 7.244, 18.895], [-1.997, 6.426, 20.557], [-4.486, 8.901, 20.47], [-10.569, 4.939, 20.138], [-1.336, 2.502, 21.075], [-3.624, 4.141, 20.626], [-6.379, 5.832, 20.536], [-8.861, 8.247, 20.479], [0.357, 4.446, 21.037]]}}], "notes_on_the_results": {"notes": ["in all of its cells the two crystals have mixed, so the interface isn't abrupt: the barrier there is that of the mixed layer found, and not of the contact's own crystal and face, and the interface energy includes the heat of that reaction, as far as this thin cell and short search let it go", "the search could add or remove atoms at the chemical potentials given, as if from a reservoir, and the interface energy includes what that gained; had the two crystals been their only source, with pure elements left over, the same cells would give −0.63 J/m², or less if those elements reacted in turn"]}, "run_times": ["structure search with the learned potential PET-MAD, 5 runs (87 to 179 atoms): 385 to 706 s each on 16 vCPUs (AMD EPYC, Intel Xeon).", "r²SCAN relaxation in our DFT code, 4 runs (87 to 179 atoms): 102 to 526 s each on 16 vCPUs (AMD EPYC).", "r²SCAN single point in our DFT code (87 atoms): 527 s on 16 vCPUs (AMD EPYC).", "r²SCAN single point in our DFT code, 3 runs (127 to 179 atoms): 124 to 309 s each on 16 vCPUs (AMD EPYC, Intel Xeon)."]}